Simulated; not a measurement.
{"title": "Dissociative adsorption, on bare α-Al₂O₃(0001): Si₂Cl₆ dissociates at its bond to SiCl₃", "sort": "dissociative adsorption", "process": "Steps of this sort occur in chemical vapour and atomic layer deposition. These molecules and this surface are one of many combinations that were calculated for comparison, and need not be a working process.", "equation": "Si₂Cl₆ → SiCl₃* + SiCl₃*", "notation": "A star marks what is bound to the surface. SiCl₃ is trichlorosilyl.", "surface": "bare α-Al₂O₃(0001)", "molecules": ["Si₂Cl₆, hexachlorodisilane (HCDS)"], "series": [{"series": "on several surfaces: Si₂Cl₆ dissociates at its bond to SiCl₃", "what_changes": "the surface", "here": "bare α-Al₂O₃(0001)"}], "method": {"slab": "The slab was cut from the bulk crystal, with 4 Al–O₃–Al layers, of which the lowest is held. Its back is bare and relaxed. The cell has r²SCAN+rVV10's own lattice constants. For this record DFT relaxed all but the 35 held atoms of the slab's 140 (Al₅₆O₈₄), in a periodic cell of 12.58 by 12.58 Å at 120° (1.37 nm²) that is 25 Å high.", "dft": "Plane-wave PAW DFT in our DFT code, with a cutoff of 540 eV (around which the plane waves fade out), the Γ point alone, Gaussian smearing of 0.01 eV and a dipole correction. Each gas is one molecule in a box, at the same cutoff. Structures were converged on r²SCAN+rVV10's own forces, to 0.03 eV/Å unless a doubt says otherwise, by our optimiser, in which a learned potential only chooses the next point. Each energy is then a single point with a search for lower electronic states, magnetic ones included. The values in HSE06-D3(BJ), rev-vdW-DF2, RPBE and ωB97M-V are such single points on r²SCAN+rVV10's structures, and not those methods' own minima or saddles. RPBE has no dispersion term, so can put a state that dispersion binds, as it does a large adsorbed molecule, far too high.", "search": "Paths were searched with the potential PET-MAD (PET-MAD-S 1.6, learned from r²SCAN without spin), with D3(BJ) added. From 3 choices of reacting atoms it relaxed 287 poses with the bonds half made, tried to climb from 56 of them to saddles, and drove the bonds from 78 other starts, and found 3 paths, repeats included. The choices were of these sorts: with the molecule's Si brought to an O atom bonded to three Al, and its Si to an Al atom bonded to three O, across the bond between those; with the molecule's Si brought to an O atom bonded to three Al, and its Si to an Al atom bonded to three O. A second learned potential made 100 further searches for saddles and relaxed 200 poses of the adsorbed gas. 3 of the lowest paths were then tried in DFT. A path, or another reaction altogether, may exist.", "zero_point_terms": "They are harmonic, from the vibrations of 14 atoms at and around the reacting bonds, with all the others held. Each is for r²SCAN+rVV10's own states, and needn't suit a method whose value is between others.", "warnings": "The optimiser's points go through the program's interface for dynamics, which can warn of a trajectory's energy whenever the search jumps to an unrelated structure. A real change of electronic state at a given structure shows against its single point, and is then listed as a doubt."}, "known_errors": ["This sort of step missed our check against measurements. Against 2 measured activation energies of water's and methanol's sticking on Si(001), with zero-point terms added, r²SCAN+rVV10 was off by 0.45 eV on average (123% of their mean size), and too low in each. On the same structures the error was 0.27 eV (74%) in HSE06-D3(BJ), 0.33 eV (92%) in rev-vdW-DF2, 0.15 eV (40%) in RPBE. An apparent activation energy of sticking is only a rough measure of the saddle's energy from the gas. No precursor was checked.", "In 97 random steps of this kind, searched with one potential, a second search with twice the tries found a path more than 0.1 eV lower, or one with no barrier, in 16, where barriers averaged 0.9 eV. Three slower ones hadn't ended, and neither search can find a mechanism that wasn't among its routes.", "On our structures, mostly of non-metals, VASP's single points repeated 133 of r²SCAN+rVV10's barriers to 0.008 eV on average (1% of their mean size), and 159 reaction energies to 0.012 eV (1%). A finer k-mesh moved such values by under 0.01 eV on average (under 1%), and by 0.17 eV at most.", "Energies are electronic ones, extrapolated to no smearing, with no zero-point, thermal or entropy terms and no spin–orbit coupling. They hold for this slab and coverage, and the slab's size wasn't varied for this case."], "reacting_bonds": {"where_the_product's_search_began": "with the molecule's Si brought to an O atom bonded to three Al, and its Si to an Al atom bonded to three O, across the bond between those", "bonds_to_form": ["Si141–O125", "Si143–Al138"], "bonds_to_break": ["Si141–Si143"], "bonds_free_to_break_or_stay": ["O125–Al138"]}, "outcome": "No path for this step was found, so the barrier is unknown. One search ended thus: “The search hadn't ended after 540 DFT calculations.” The surface after the step is the product that the potential put first, relaxed by DFT. The lowest product found is another.", "values": [{"quantity": "barrier", "definition": "No path was found.", "eV": null}, {"quantity": "adsorption energy", "definition": "The energy of the adsorbed complex less that of the reactants apart. It's negative where the gas binds, before it reacts. Only places near the reacting sites were searched.", "eV": {"r²SCAN+rVV10": -1.01, "HSE06-D3(BJ)": -1.3, "rev-vdW-DF2": -0.85, "RPBE": 0.32, "ωB97M-V": -1.07}, "agreement": "The slab's 4 methods with dispersion agree on the sign, and span 0.45 eV, or 45% of r²SCAN+rVV10's value. RPBE, without dispersion, has the opposite sign to r²SCAN+rVV10.", "zero_point_term_to_add_eV": {"r²SCAN+rVV10": 0.02}}, {"quantity": "reaction energy", "definition": "The energy of the surface after the step less that of the reactants apart. It's negative where the step releases energy.", "eV": {"r²SCAN+rVV10": -2.43, "HSE06-D3(BJ)": -2.62, "rev-vdW-DF2": -2.38, "RPBE": -1.18, "ωB97M-V": -2.49}, "agreement": "The slab's 4 methods with dispersion agree on the sign, and span 0.24 eV, or 10% of r²SCAN+rVV10's value. RPBE, without dispersion, has the same sign as r²SCAN+rVV10.", "zero_point_term_to_add_eV": {"r²SCAN+rVV10": 0.0}}, {"quantity": "reaction energy to the lowest product found"}], "states": {"about": "All of these are r²SCAN+rVV10's, unless a key names another method. An atom's number is its place in the cell, and a bonded neighbour is any atom within about 1.3 times the sum of the covalent radii, which at a saddle can be a mere contact. Energies count from the surface before the step, with any arriving gas far away. A slab's gap and edges are those of the whole thin slab at its k-points, surface states and underside included, so they aren't the material's own. Where a molecule has no bound empty level, its LUMO is a state of its box. The dipole is the whole cell's, and is positive where its positive end is on top.", "in_order": [{"state": "the surface before the step", "is": "a minimum", "lengths_Å": {"O125–Al138": 1.69}, "bonded_neighbours_Å": {"O125": "Al138 1.69, Al111 1.80, Al104 1.89", "Al138": "O129 1.69, O125 1.69, O117 1.69"}, "bader_charges_e": {"O125": -1.71, "Al138": 2.55}, "gap_eV": {"r²SCAN+rVV10": 5.37, "HSE06-D3(BJ)": 6.18}, "band_edges_from_the_vacuum_eV": {"r²SCAN+rVV10": {"highest_filled": -6.65, "lowest_empty": -1.29}, "HSE06-D3(BJ)": {"highest_filled": -7.37, "lowest_empty": -1.19}}, "dipole_e_Å": 0.01}, {"state": "the arriving gas", "is": "a molecule of Si₂Cl₆", "lengths_Å": {"Si141–Si143": 2.33}, "bonded_neighbours_Å": {"Si141": "Cl148 2.03, Cl146 2.03, Cl147 2.03, Si143 2.33", "Si143": "Cl145 2.03, Cl144 2.03, Cl142 2.03, Si141 2.33"}, "bader_charges_e": {"Si141": 2.27, "Si143": 2.27}, "homo_lumo_gap_eV": {"r²SCAN+rVV10": 6.07, "HSE06-D3(BJ)": 6.81}}, {"state": "the adsorbed complex", "is": "a minimum off the path, the lowest that was found with the gas whole, which may lie at another site", "energy_eV": -1.01, "lengths_Å": {"Si141–Si143": 2.37, "Cl144–Al134": 2.51, "Cl146–Al138": 2.59}, "bonded_neighbours_Å": {"Al134": "O113 1.70, O121 1.70, O132 1.70, Cl144 2.51", "Al138": "O117 1.70, O125 1.70, O129 1.70, Cl146 2.59", "Si141": "Cl148 2.01, Cl147 2.03, Cl146 2.08, Si143 2.37", "Si143": "Cl145 2.01, Cl142 2.03, Cl144 2.09, Si141 2.37", "Cl144": "Si143 2.09, Al134 2.51", "Cl146": "Si141 2.08, Al138 2.59"}, "bader_charges_e": {"Al134": 2.56, "Al138": 2.56, "Si141": 2.28, "Si143": 2.25, "Cl144": -0.78, "Cl146": -0.78, "sum over the atoms from the gas": -0.01}, "gap_eV": {"r²SCAN+rVV10": 3.62, "HSE06-D3(BJ)": 4.64}, "dipole_e_Å": 0.48, "other_bonds_since_the_reactants": "Al134–Cl144 and Al138–Cl146 formed"}, {"state": "the surface after the step", "is": "a minimum", "energy_eV": -2.43, "lengths_Å": {"Si141–O125": 1.57, "Si143–Al138": 2.61, "Si141–Si143": 4.21, "O125–Al138": 1.8}, "bonded_neighbours_Å": {"O125": "Si141 1.57, Al138 1.80", "Al138": "O117 1.70, O129 1.72, O125 1.80, Si143 2.61", "Si141": "O125 1.57, Cl146 2.02, Cl147 2.10, Cl148 2.12", "Si143": "Cl144 2.07, Cl145 2.20, Cl142 2.22, Al138 2.61"}, "bader_charges_e": {"O125": -1.66, "Al138": 2.53, "Si141": 3.11, "Si143": 1.51, "sum over the atoms from the gas": -0.05}, "gap_eV": {"r²SCAN+rVV10": 4.25, "HSE06-D3(BJ)": 5.24}, "band_edges_from_the_vacuum_eV": {"r²SCAN+rVV10": {"highest_filled": -6.48, "lowest_empty": -2.23}, "HSE06-D3(BJ)": {"highest_filled": -7.21, "lowest_empty": -1.97}}, "dipole_e_Å": 0.01, "other_bonds_since_the_reactants": "Al134–Cl147, Al137–Cl145, Al139–Cl148 and Al140–Cl142 formed, and Al104–O125 and Al111–O125 parted"}]}, "structures": {"about": "Positions in Å of the reacting groups and the atoms that hold them, with the vacuum along +z. The slab is periodic in its plane, so two bonded atoms may be printed a cell apart. The minima and saddles are r²SCAN+rVV10's.", "the surface before the step": "Al104 10.78 2.07 11.48; Al111 8.09 1.56 11.76; O117 11.46 -1.11 12.62; O125 9.61 1.14 12.62; O129 8.58 -1.59 12.62; Al134 13.47 2.59 12.76; Al137 10.78 -5.19 12.76; Al138 9.88 -0.52 12.76; Al139 8.98 4.15 12.76; Al140 14.37 -2.07 12.76", "the surface after the step": "Al104 10.89 2.14 11.21; Al111 7.94 1.58 11.62; O117 11.42 -1.12 12.54; O125 9.91 0.60 14.25; O129 8.65 -1.58 12.69; Al134 13.38 2.55 12.94; Al137 10.79 -5.17 13.04; Al138 10.05 -1.05 13.54; Al139 8.99 4.11 12.95; Al140 14.29 -2.07 13.05; Si141 10.37 1.66 15.31; Cl142 13.42 -2.12 15.37; Si143 11.22 -2.47 15.39; Cl144 10.98 -2.31 17.44; Cl145 11.10 -4.67 15.33; Cl146 10.07 1.06 17.22; Cl147 12.38 2.26 15.35; Cl148 9.27 3.46 15.30"}, "run_times": ["search for the step's paths with the learned potential PET-MAD and D3(BJ), 2 runs (148 atoms): 27,452 to 30,365 s each on 16 vCPUs (AMD EPYC).", "first guesses at the step's saddles with the learned potential PET-MAD and D3(BJ), 2 runs (148 atoms): 481 to 636 s each on 16 vCPUs (AMD EPYC).", "searches for saddles and their ends with a learned potential, and not DFT, 4 runs (148 atoms): 23 to 571 s each on one shared H100.", "relaxations with a learned potential, and not DFT, 3 runs (148 atoms): 22 to 87 s each on one shared H100.", "checks of the proposed structures with the learned potential PET-MAD and D3(BJ), 3 runs (148 atoms): 20 to 39 s each on 8 vCPUs (AMD EPYC, Intel Xeon).", "r²SCAN+rVV10 relaxation in our DFT code, with the learned potential PET-MAD choosing the steps, 12 runs (140 to 148 atoms): 42 to 156 s each on 16 vCPUs (AMD EPYC, Intel Xeon).", "r²SCAN+rVV10 single point in our DFT code, with a search for lower electronic states, 12 runs (140 to 148 atoms): 43 to 138 s each on 16 vCPUs (AMD EPYC, AMD EPYC 9755, Intel Xeon, Intel Xeon 6975P-C, Intel Xeon Platinum 8259CL).", "r²SCAN+rVV10 relaxation of a molecule in our DFT code, with the learned potential PET-MAD choosing the steps (8 atoms): 18 s on 8 vCPUs (AMD EPYC).", "r²SCAN+rVV10 single point of a molecule in our DFT code, with a search for lower electronic states (8 atoms): 25 s on 8 vCPUs (AMD EPYC).", "r²SCAN+rVV10 search for saddles and their ends in our DFT code, with the learned potential PET-MAD choosing the steps, 2 runs (148 atoms): 7,993 to 10,196 s each on 16 vCPUs (AMD EPYC, Intel Xeon).", "search for the lowest product with the learned potential PET-MAD and D3(BJ) (148 atoms): 553 s on 16 vCPUs (AMD EPYC).", "rev-vdW-DF2 single point in our DFT code, with a search for lower electronic states, 5 runs (140 to 148 atoms): 44 to 99 s each on 16 vCPUs (AMD EPYC, AMD EPYC 9755, Intel Xeon).", "RPBE single point in our DFT code, with a search for lower electronic states, 5 runs (140 to 148 atoms): 25 to 65 s each on 16 vCPUs (AMD EPYC, Intel Xeon).", "HSE06-D3(BJ) single point in our DFT code, with a search for lower electronic states, 4 runs (148 atoms): 14 to 20 s each on one H100.", "ωB97M-V single point in our DFT code, with a search for lower electronic states, 4 runs (148 atoms): 26 to 27 s each on one H100.", "rev-vdW-DF2 single point of a molecule in our DFT code, with a search for lower electronic states (8 atoms): 36 s on 8 vCPUs (Intel Xeon).", "RPBE single point of a molecule in our DFT code, with a search for lower electronic states (8 atoms): 17 s on 8 vCPUs (Intel Xeon).", "HSE06-D3(BJ) single point of a molecule in our DFT code, with a search for lower electronic states (8 atoms): 10 s on one H200.", "ωB97M-V single point of a molecule in our DFT code, with a search for lower electronic states (8 atoms): 16 s on one H200.", "HSE06-D3(BJ) single point in our DFT code, with a search for lower electronic states (140 atoms): 16 s on one H200.", "ωB97M-V single point in our DFT code, with a search for lower electronic states (140 atoms): 21 s on one H200.", "r²SCAN+rVV10 force constants by finite differences in our DFT code, 4 runs (140 to 148 atoms): 352 to 1,139 s each on 16 vCPUs (AMD EPYC, AMD EPYC 9755, Intel Xeon).", "r²SCAN+rVV10 force constants by finite differences in our DFT code (8 atoms): 246 s on 8 vCPUs (Intel Xeon)."]}